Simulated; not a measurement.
{"formula": "Cd2GeAs4", "space_group": "Pnma", "property": "surface energy and band edges", "of": {"face": "(0 0 1)", "termination": "2 As, with 2 Cd at 0.58 Å beneath it as cut"}, "method": {"name": "r²SCAN on a slab, with HSE06 for the band edges that are marked so", "program": "dft", "known_error": "In our tests on ten faces, ionisation energies were on average 0.4 eV off in HSE06 and 0.8 in r²SCAN, and up to 1.1 and 1.7 too low (MgO), and seven faces' affinities 0.3 and 0.4 eV off on average, and up to 0.9 and 1.2; the surface energy is untested."}, "notes": ["The cut breaks 7.3 Cd–As (2.69 Å) bonds per nm², for the two new faces together.", "The slab is bare and stoichiometric. A learned potential (PET-OMat) chose its cut and starting positions, from which r²SCAN relaxed it, with its middle held. A reconstruction may have been missed."], "caution": "The crystal's structure or ground state is in some doubt; see the notes after the results.", "structure": {"cell": {"a": 7.292, "b": 7.466, "c": 12.738}, "sites": [["Cd", "8d", 0.0948, 0.021, 0.1298], ["Ge", "4c", 0.4184, 0.25, 0.9184], ["As", "4c", 0.0942, 0.25, 0.9622], ["As", "4c", 0.1103, 0.25, 0.4219], ["As", "8d", 0.0439, 0.5108, 0.6749]], "relaxed_in": "r²SCAN", "starting_structure": "a measured one from the Crystallography Open Database", "slab": {"atoms": 56, "thickness_A": 25.5, "surface_cell": {"a": 7.29, "b": 7.47, "gamma": 90.0}}}, "values": {"surface_energy_J_per_m2": 0.35, "ionisation_energy_eV": 4.66, "electron_affinity_eV": 4.26, "ionisation_energy_hse06_eV": 4.79, "electron_affinity_hse06_eV": 4.12, "gap_at_face_eV": 0.39, "tensile_surface_stress_averaged_over_directions_N_per_m": 0.3, "outer_atoms_move_out_from_slab_middle_A": {"As": 0.22}}, "ground_state": {"method": "r²SCAN", "program": "dft", "energy_above_hull_meV_per_atom": 2, "magnetic_order": "none"}, "notes_on_the_results": {"notes": ["The remaining notes are on the crystal's structure and ground state.", "In r²SCAN, a gap as narrow as this crystal's is often half the real one, or less."]}, "run_times": {"this_property": ["The learned potential PET-OMat, first guess at the structure, which DFT may not use (28 atoms): 9 s on 4 vCPUs (Intel Xeon).", "The learned potential PET-OMat, screening and relaxations of candidate slabs, 3 runs (at most 128 atoms): from 2.0 min (1 face) to 9.5 min (12 faces) on 16 vCPUs (AMD EPYC), summing to 15 min.", "r²SCAN relaxation in a fixed cell, 7 runs (cell with vacuum): from 31 s (28 atoms, 12 k-points, 6 steps) to 6.5 min (84 atoms, 15 k-points, 8 steps) on 16 vCPUs (AMD EPYC), summing to 16 min.", "r²SCAN single point, 2 runs (28 atoms, cell with vacuum): 38 s (9 k-points) and 62 s (16 k-points) on 4 vCPUs (AMD EPYC).", "r²SCAN single point, 10 runs: from 18 s (28 atoms, 48 k-points) to 5.3 min (84 atoms, 40 k-points, cell with vacuum) on 16 vCPUs (AMD EPYC), summing to 14 min.", "r²SCAN single point with band energies, 3 runs (cell with vacuum): from 2.9 min (56 atoms, 16 k-points, bands at 16 k-points) to 7.0 min (84 atoms, 40 k-points, bands at 14 k-points) on 16 vCPUs (AMD EPYC), summing to 14 min.", "r²SCAN single point with band energies, 2 runs (28 atoms, bands at 1 k-point): 40 s (24 k-points) and 48 s (32 k-points) on 4 vCPUs (AMD EPYC).", "HSE06 single point with band energies (28 atoms, 24 k-points, bands at 4 k-points): 82 s on 32 vCPUs (AMD EPYC).", "HSE06 single point (28 atoms, 9 k-points, cell with vacuum): 11 min on 16 vCPUs (AMD EPYC).", "HSE06 single point, 2 runs (56 atoms, 6 k-points, cell with vacuum): 52 to 71 min each on 32 vCPUs.", "Together these used 86 vCPU-hours.", "These runs were for 3 cuts of its faces together."]}}